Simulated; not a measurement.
{"formula": "Y(HSO4)3·H2O", "space_group": "P-1", "property": "spin–orbit splittings at the band edges", "method": {"name": "r²SCAN with spin–orbit coupling", "program": "dft", "known_error": "In our tests on 11 semiconductors with no atom heavier than tellurium, r²SCAN's split-off energies were typically 5% under the measured ones (in Carrier and Wei, arXiv:cond-mat/0403409), while its gaps are usually too narrow, and its spin splittings have had only one test against measurement (Sakano et al., arXiv:1205.3005)."}, "notes": ["The bands, and so the gap, were made self-consistent with spin–orbit coupling, with no atom moved.", "The crystal has an inversion, which with time reversal keeps every level twofold, so no band's spins are split.", "Coordinates of k are in the reciprocal axes of the conventional cell.", "The remaining notes are on the crystal's structure and ground state.", "The gap in r²SCAN is typically 20 to 30% too narrow, by our tests."], "structure": {"cell": {"a": 6.814, "b": 7.943, "c": 9.605, "alpha": 81.01, "beta": 77.44, "gamma": 77.7}, "sites": [["Y", "2i", 0.1342, 0.1831, 0.1959], ["H", "2i", 0.0575, 0.2602, 0.6933], ["H", "2i", 0.2127, 0.4388, 0.3638], ["H", "2i", 0.4047, 0.2917, 0.3695], ["H", "2i", 0.428, 0.6346, 0.1168], ["H", "2i", 0.5023, 0.6435, 0.3939], ["S", "2i", 0.1969, 0.3848, 0.8175], ["S", "2i", 0.2148, 0.7983, 0.4525], ["S", "2i", 0.305, 0.8307, 0.9623], ["O", "2i", 0.0534, 0.5336, 0.7681], ["O", "2i", 0.1063, 0.8557, 0.5889], ["O", "2i", 0.1172, 0.6806, 0.3988], ["O", "2i", 0.1574, 0.3388, 0.9717], ["O", "2i", 0.175, 0.2294, 0.7461], ["O", "2i", 0.1874, 0.8134, 0.8579], ["O", "2i", 0.1947, 0.9573, 0.06], ["O", "2i", 0.2673, 0.9399, 0.3441], ["O", "2i", 0.2751, 0.3233, 0.3378], ["O", "2i", 0.3275, 0.6489, 0.0526], ["O", "2i", 0.4113, 0.4051, 0.7663], ["O", "2i", 0.422, 0.6879, 0.4863], ["O", "2i", 0.4912, 0.1376, 0.1041]], "relaxed_in": "r²SCAN", "starting_structure": "a calculated one from the Materials Project"}, "values": {"r²SCAN_gap_without_the_coupling_eV": 6.45, "r²SCAN_gap_with_the_coupling_eV": 6.45, "valence_top_at": "zone-boundary point k = (0, 0.5, 0)", "conduction_bottom_at": "zone-boundary point k = (0.5, 0, 0)", "valence_spin_splitting_meV": 0, "valence_spin_splitting_coefficient_α_eV_Å": 0, "conduction_spin_splitting_meV": 0, "conduction_spin_splitting_coefficient_α_eV_Å": 0}, "ground_state": {"method": "r²SCAN", "program": "dft", "energy_above_hull_meV_per_atom": 0, "magnetic_order": "none"}, "notes_on_the_results": {"notes": ["Without the coupling, neither edge is a threefold level that lies clear of the other bands, so no split-off energy is given."]}, "run_times": {"this_property": ["r²SCAN+SOC single point with band energies (44 atoms, 24 k-points, with a search for the band edges over many further k-points): 37 s on 16 vCPUs (AMD EPYC)."]}}